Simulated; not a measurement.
{"formula": "CaPS4", "space_group": "P-1", "property": "refractive index and optical absorption", "method": {"name": "r²SCAN+rVV10 by independent particles, moved to HSE06's gap, without excitons, local fields, phonons or spin–orbit coupling", "program": "dft", "known_error": "In our tests on 54 crystals with direct gaps over 1.2 eV, it missed the refractive index measured below the gap by 3% on average, while Abbe numbers were about a quarter too high, and absorption near the edge was often only half the measured."}, "notes": ["Local fields would lower the index and the absorption most for light polarised perpendicular to its layers. In our tests on four layered semiconductors, that index less the one within the layers was 0.2 to 0.6 too high, so a large birefringence may be half the real one, and a small one many times too small or of the wrong sign.", "The onsets share the error of HSE06's gap. In our tests on 150 semiconductors to which it gave 1 to 4 eV, HSE06 missed the measured gap by 0.3 eV on average, and was up to about 1 eV too narrow in ionic ones.", "Coordinates of k are in the reciprocal axes of the conventional cell.", "The remaining notes are on the crystal's structure and ground state.", "The gap in r²SCAN+rVV10 is typically 20 to 30% too narrow, by our tests."], "caution": "The crystal's structure or ground state is in some doubt; see the notes after the results.", "values": {"refractive_index_at_long_wavelengths": 2.17, "electronic_permittivity": 4.71, "refractive_index_at_589_nm": 2.26, "refractive_index_at_589_nm_by_polarisation": {"at 44° from c": 2.16, "at 48° from c": 2.24, "at 49° from b": 2.37}, "birefringence_at_long_wavelengths": 0.182, "birefringence_at_589_nm": 0.212, "abbe_number": 17, "onset_of_direct_absorption_at_1_per_μm_eV": 3.57, "onset_above_band_gap_eV": 0.13, "onset_of_direct_absorption_at_10_per_μm_eV": 4.1, "direct_absorption_at_589_nm_per_μm": 0, "efficiency_of_an_ideal_solar_cell_0.5_μm_thick_by_direct_absorption_percent": 1.0}, "structure": {"cell": {"a": 6.355, "b": 6.76, "c": 7.559, "alpha": 95.67, "beta": 90.94, "gamma": 112.09}, "sites": [["Ca", "2i", 0.017, 0.2413, 0.3441], ["P", "2i", 0.1547, 0.824, 0.2344], ["S", "2i", 0.1424, 0.6367, 0.9807], ["S", "2i", 0.166, 0.2133, 0.7016], ["S", "2i", 0.2917, 0.6925, 0.4119], ["S", "2i", 0.3504, 0.1186, 0.1847]], "relaxed_in": "r²SCAN+rVV10", "starting_structure": "a calculated one from the Alexandria database"}, "ground_state": {"method": "r²SCAN+rVV10", "program": "dft", "energy_above_hull_meV_per_atom": 85, "magnetic_order": "none"}, "notes_on_the_results": {"notes": ["Every transition is moved up by 0.79 eV, which makes the least direct gap 3.52 eV, as in HSE06. The band gap in HSE06 is 3.44 eV, and without phonons nothing is absorbed between the two.", "The transition across r²SCAN+rVV10's least direct gap, at a point near k = (0.18, 0.26, −0.2), is weak: its Kane energy 2|p|²/m is 0.04 eV, as a mean over polarisations. The first transition at that point whose mean Kane energy is 1 eV or more lies 2.10 eV higher.", "The polarisations' onsets lie close together: their spread, from where one reaches 1 per μm to where all do, is 0.05 eV.", "Up to 11 eV, the mean ε₂, smoothed, has peaks of 5.3 at 5.7 eV, 6.9 at 7.8 eV and 6.8 at 9.8 eV.", "The remaining notes are on the crystal's structure and ground state.", "The crystal's relaxation moved far from the starting structure."]}, "run_times": {"this_property": ["HSE06 single point with band energies (12 atoms, 40 k-points, bands at 9 k-points): 35 s on 16 vCPUs (AMD EPYC).", "r²SCAN+rVV10 single point with independent-particle optics, 2 runs (12 atoms, 60 k-points): 13 s (1 k-point for the optics, 35 empty bands) and 2.3 min (65 empty bands) on 16 vCPUs (AMD EPYC).", "Together these used 50 vCPU-minutes."]}}